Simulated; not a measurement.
{"formula": "RbPSe6", "space_group": "Pca2_1", "property": "relaxed structure and ground state", "method": {"name": "vdW-DF2", "program": "VASP 6.6.1", "in_general": "The crystal is relaxed with density functional theory in VASP, a plane-wave PAW code, using vdW-DF2, a nonlocal van der Waals functional, with spin. DFT starts from a learned potential's guess (PET-MAD or PET-OMat) where that lies near the starting structure, and from the starting structure too where the guess goes far. A few collinear magnetic orders are tried wherever a moment survives, and the relaxation keeps the starting symmetry unless such an order lowers it. All this is at 0 K, for perfectly ordered crystals, without zero-point energy, spin–orbit coupling or a Hubbard U. VASP gives the energies, forces and stresses, and our own optimiser moves the atoms and the cell, with the stress corrected for the finite cutoff."}, "structure": {"cell": {"a": 12.55, "b": 7.02, "c": 11.837}, "sites": [["Rb", "4a", 0.1283, 0.1885, 0], ["P", "4a", 0.1764, 0.7816, 0.3113], ["Se", "4a", 0.0991, 0.6753, 0.1339], ["Se", "4a", 0.0878, 0.281, 0.6858], ["Se", "4a", 0.1329, 0.0873, 0.3392], ["Se", "4a", 0.1244, 0.9532, 0.611], ["Se", "4a", 0.1426, 0.5733, 0.4493], ["Se", "4a", 0.1384, 0.756, 0.7845]], "relaxed_in": "vdW-DF2", "starting_structure": "a measured one from the Crystallography Open Database", "before_relaxation": {"space_group": "Pca2_1", "cell": {"a": 11.776, "b": 6.858, "c": 11.46}, "sites": [["Rb", "4a", 0.1322, 0.19, 0], ["P", "4a", 0.166, 0.7753, 0.3067], ["Se", "4a", 0.0851, 0.679, 0.1334], ["Se", "4a", 0.103, 0.256, 0.6888], ["Se", "4a", 0.126, 0.0779, 0.3351], ["Se", "4a", 0.1291, 0.9362, 0.6114], ["Se", "4a", 0.1344, 0.5654, 0.4426], ["Se", "4a", 0.1461, 0.7378, 0.7781]]}}, "values": {"volume_Å3_per_atom": 32.59, "density_g_per_cm3": 3.76, "formation_energy_eV_per_atom": -0.333, "band_gap_eV": 1.46, "least_direct_gap_eV": 1.47, "magnetic_order": "none"}, "measured": ["Measured at an unlisted temperature: a = 11.776 Å, b = 6.858 Å and c = 11.460 Å (Chung et al., Inorganic Chemistry, 2004; COD 4310931). The relaxed volume is 12.7% larger. In the measured cell, the relaxed fractional coordinates put every atom within 0.26 Å of its measured place."], "notes_on_the_results": {"notes": ["Relaxed RbPSe₆: space group Pca2_1, 32 atoms in the primitive cell, 32.59 Å³ per atom, 3.76 g/cm³", "Neighbours: Rb has 12 Se at 3.57 to 4.26 Å [3 more Se at 4.73 to 4.80 Å]. P has 4 Se at 2.23 to 2.43 Å. Se1 has 1 P at 2.43 Å, 1 Se at 2.44 Å (P–Se–Se 97°) and 2 Rb at 3.79 and 3.95 Å. Se2 has 2 Se at 2.44 and 2.51 Å (102° apart) and 2 Rb at 3.81 and 4.24 Å. Se3 has 1 P at 2.24 Å and 3 Rb (1 at 3.62, 1 at 4.08 and 1 at 4.26 Å). Se4 has 2 Se at 2.48 and 2.51 Å (103° apart) and 2 Rb at 3.57 and 3.75 Å. Se5 has 1 P at 2.23 Å and 2 Rb at 3.84 and 3.99 Å. Se6 has 1 P at 2.35 Å, 1 Se at 2.48 Å (P–Se–Se 98°) and 1 Rb at 3.97 Å. The shortest Rb–P distance is 4.38 Å.", "Formation energy: −0.333 eV per atom, from bcc Rb (space group Im-3m), black P (space group Cmce; measured enthalpies usually start from red P or else from white P, which lies higher) and trigonal Se (space group P3_121).", "Magnetism: no moments survive from a start with parallel spins.", "Band gap (vdW-DF2): 1.46 eV, indirect, from a point near k = (0.5, 0.07, 0.35) to a point near k = (0.33, 0.16, 0.02). At their nearest, the two edges' k-points lie 0.21 Å⁻¹ apart. The least direct gap is 1.47 eV, at a point near k = (0.35, 0.12, 0.02). Here k is in the reciprocal axes of the conventional cell."]}, "run_times": {"this_calculation": ["The learned potential PET-MAD, first guess at the structure, which DFT may not use (32 atoms): 13 s on 4 vCPUs (AMD EPYC).", "VASP, vdW-DF2 single point, 2 runs (32 atoms): 2.1 min (8 k-points, spin-polarised, light settings) and 2.8 min (24 k-points) on 32 vCPUs (AMD EPYC).", "The learned potential PET-OMat, finite-difference Hessian to precondition DFT's relaxation (32 atoms): 12 s on 4 vCPUs (AMD EPYC).", "VASP, vdW-DF2 relaxation (32 atoms, 8 k-points, 9 steps): 29 min on 32 vCPUs (AMD EPYC).", "VASP, vdW-DF2 single point with band energies (32 atoms, 8 k-points, bands at 182 k-points): 16 min on 32 vCPUs (AMD EPYC).", "Together these used 26 vCPU-hours."]}}